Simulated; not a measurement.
{"formula": "K2CuPt2O6", "space_group": "C2/m", "property": "band gap", "method": {"name": "HSE06, without phonons or spin–orbit coupling, but for the values that name the coupling", "program": "dft", "known_error": "In our tests on nine magnetic oxides of copper, HSE06's gap was always wider than the measured one, by 1.4 eV on average."}, "notes": ["Whether the gap is direct is judged in the zone of the magnetic cell, which is twice as large as the crystal's primitive cell and folds its bands.", "Excitations within a partly filled d shell can absorb light far below this gap.", "That is with the moments along c, and is only an estimate, since a magnet's band edges may be other states in the two methods.", "The remaining notes are on the crystal's structure and ground state.", "r²SCAN can choose the wrong magnetic order, or give one to a crystal that really has none."], "caution": "The crystal's structure or ground state is in some doubt; see the notes after the results.", "structure": {"cell": {"a": 5.311, "b": 9.578, "c": 6.242, "beta": 105.88}, "sites": [["K", "4g", 0, 0.1594, 0], ["Cu", "2c", 0, 0, 0.5], ["Pt", "4h", 0, 0.3341, 0.5], ["O", "4i", 0.2768, 0, 0.3424], ["O", "8j", 0.2237, 0.1771, 0.6692]], "relaxed_in": "r²SCAN", "starting_structure": "a calculated one from the Alexandria database"}, "values": {"band_gap_eV": 3.4, "gap_type": "direct", "least_direct_gap_eV": 3.4, "band_gap_with_spin_orbit_eV": 3.39, "sizes_of_the_largest_moments_within_atomic_spheres_μB": {"Cu": 0.76}}, "ground_state": {"method": "r²SCAN", "program": "dft", "energy_above_hull_meV_per_atom": 0, "band_gap_eV": 0.94, "band_gap_with_spin_orbit_eV": 0.93, "magnetic_order": "antiferromagnetic", "kind_of_order_is_decided_in_this_method": false}, "notes_on_the_results": {"notes": ["The gap with spin–orbit coupling is HSE06's, less the 0.01 eV that the coupling takes from the gap in r²SCAN on this structure.", "The remaining notes are on the crystal's structure and ground state.", "The magnetic order is undecided, since the lowest states are too close to rank with confidence.", "The gap depends on the order: in r²SCAN and on the same k-points, another state, with a net moment of 1.0 μB per formula unit, has a gap that is 0.11 eV narrower."]}, "run_times": {"this_property": ["HSE06 single point with band energies (22 atoms, 24 k-points, bands at 7 k-points, spin-polarised): 51 s on 16 vCPUs (Intel Xeon)."]}}